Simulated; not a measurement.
{"formula": "C3H7N2NaO5", "space_group": "P2_12_12_1", "property": "band gap", "method": {"name": "HSE06, without phonons or spin–orbit coupling, but for the values that name the coupling", "program": "dft", "known_error": "In our tests on crystals other than halides to which it gave 4 to 6 eV, HSE06 missed 14 measured band gaps by 0.4 eV on average, nearly always too narrow, and 28 edges of absorption by as much, either way."}, "notes": ["The nitrate ion also absorbs light near 4.1 eV, by an excitation within the ion, which a band gap leaves out (in water at 303 nm: Holliman et al., 2017, Sci. Rep. 7, 11105)."], "structure": {"cell": {"a": 5.304, "b": 8.932, "c": 13.445}, "sites": [["Na", "4a", 0.2457, 0.0435, 0.2626], ["C", "4a", 0.1361, 0.9457, 0.0097], ["C", "4a", 0.1494, 0.4551, 0.5022], ["C", "4a", 0.2291, 0.6158, 0.5216], ["O", "4a", 0.0366, 0.7754, 0.2653], ["O", "4a", 0.0541, 0.2179, 0.7579], ["O", "4a", 0.2248, 0.9767, 0.094], ["O", "4a", 0.2354, 0.0888, 0.4343], ["O", "4a", 0.2519, 0.428, 0.7354], ["N", "4a", 0.2258, 0.6012, 0.9108], ["N", "4a", 0.2431, 0.7107, 0.253], ["H", "4a", 0.0337, 0.5729, 0.9109], ["H", "4a", 0.069, 0.3808, 0.0353], ["H", "4a", 0.1334, 0.6595, 0.5871], ["H", "4a", 0.1828, 0.6862, 0.4577], ["H", "4a", 0.2098, 0.3844, 0.5637], ["H", "4a", 0.1958, 0.4453, 0.3482], ["H", "4a", 0.2413, 0.7162, 0.906]], "relaxed_in": "r²SCAN+rVV10", "starting_structure": "a measured one from the Crystallography Open Database"}, "values": {"band_gap_eV": 5.4, "gap_type": "direct", "valence_top_at": "Γ", "conduction_bottom_at": "Γ", "least_direct_gap_eV": 5.4, "band_gap_with_spin_orbit_eV": 5.4}, "ground_state": {"method": "r²SCAN+rVV10", "program": "dft", "energy_above_hull_meV_per_atom": 318, "band_gap_eV": 3.88, "magnetic_order": "none"}, "notes_on_the_results": {"notes": ["Spin–orbit coupling doesn't change the gap in r²SCAN on this structure, and so is taken not to change HSE06's."]}, "run_times": {"this_property": ["HSE06 single point with band energies (72 atoms, 18 k-points, bands at 6 k-points): 47 s on 32 vCPUs (AMD EPYC).", "r²SCAN single point, 2 runs (72 atoms): 12 s (16 k-points) and 24 s (60 k-points) on 16 vCPUs (AMD EPYC).", "r²SCAN single point with band energies, 2 runs (72 atoms, 16 k-points): 14 s (bands at 5 k-points) and 38 s (bands at 46 k-points) on 16 vCPUs (AMD EPYC).", "r²SCAN+SOC single point with band energies (72 atoms, 16 k-points, with a search for the band edges over many further k-points): 3.0 min on 16 vCPUs (AMD EPYC).", "Together these used 97 vCPU-minutes.", "Of these, the runs added for a study of the band edges with spin–orbit coupling (methods run: r²SCAN, r²SCAN+SOC) used 71 vCPU-minutes.", "A calculation may also rest on runs that weren't added for it."]}}